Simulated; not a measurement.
{"fragment": "HiPr-amd", "formula": "C8H18N2", "abbreviations": {"HiPr-amd": "N,N'-diisopropylacetamidine, C8H18N2"}, "face": "CoSi₂(110)", "about": "Part of a network of reactions for the thermal atomic layer deposition of CoSi2 on itself. The slab was cut from the crystal at rev-vdW-DF2's lattice (a = 5.349 Å), and is 7.6 Å thick, with its lowest 60% of atoms held and Co and Si outermost. In rev-vdW-DF2 its surface energy is 16% above that of the lowest face that was tried, (111), at chemical potentials midway between those of the film's equilibria with its two neighbouring solids. In rev-vdW-DF2's tests of this slab with Cl, CO and an adatom, a finer k-mesh than the energies' moved an energy of adsorption by up to 0.03 eV (1.8%), a wider cell (where the site was the same) by 0.02 eV (1.3%), and more held layers by 0.03 eV (1.8%), where the percentages are of those energies' mean size.", "method": "Plane-wave PAW DFT. rev-vdW-DF2 made the structures and vibrations, from starts that learned potentials proposed, and r²SCAN+rVV10, optB88-vdW and RPBE are single points on those structures. optB88-vdW is close kin to rev-vdW-DF2, so their agreement shows little, and RPBE has no dispersion, so it binds large fragments too weakly. A star marks what is adsorbed. Each fragment is alone in its cell on a clean face, where a film that grows is crowded and rough. Energies are electronic, with no zero-point energy unless they say so. The slab is Co40Si80, with its lowest 72 atoms held, in a cell of 1.62 nm² by 25 Å, with a dipole correction. Its k-mesh is 2×2 shifted for structures and 2×2 shifted for energies, which are extrapolated from a Gaussian smearing of 0.2 eV. Each energy had a search for lower electronic states. rev-vdW-DF2's also tested for a magnet, and the other methods have spin only where it found one. Free molecules and solids were relaxed in rev-vdW-DF2 too, in cells and meshes of their own, and each method has one cutoff for them and the slab. Atoms count as bonded within 1.22 times the sum of their covalent radii plus 0.1 Å, and hollows of different stacking aren't told apart. Wavenumbers are with the slab held still, so by the reduced mass the stretch of a bond to one of its atoms is too low, by up to about half where that atom is much the lighter.", "search": "The learned potential PET-MAD relaxed 112 starts, which were made by docking it at random sites. It then tried 96 changes to the lowest. Another learned potential relaxed 144 more starts. DFT relaxed 4 of the proposed structures.", "known_errors": ["Against 9 binding energies of H, O and small molecules on Ru, Rh and Ir, derived from measurements, the mean absolute error was 0.33 eV (29% of the mean size) in rev-vdW-DF2, 0.49 (43%) in r²SCAN+rVV10, 0.33 (29%) in optB88-vdW and 0.29 (25%) in RPBE. In rev-vdW-DF2, all of them were too strong. RPBE's error is mostly that of NH₃ and two alkanes, which it binds too weakly or not at all. In rev-vdW-DF2, 7 differences between them of over 0.2 eV (0.61 on average) were 25% off, and 100% had the right sign. So rev-vdW-DF2 missed our pass mark (0.2 eV and 25%, with differences under 50% off and 85% right in sign). Trends between faces are barely tested. No measured case had a halogen, a precursor or a large ligand, or was on Mo or a compound.", "A random 75 early fragments were searched again, about three times as hard and from another seed. In rev-vdW-DF2 that found a state over 0.1 eV lower (3% of a mean formation energy) in 6 of them, by at most 0.8 eV. The larger ones among them had had about 50 to 65 starts on PET-MAD, where later ones have 112."], "adsorption_energy_eV": {"reaction": "HiPr-amd(g) → HiPr-amd*", "rev-vdW-DF2": -1.73, "r²SCAN+rVV10": -2.03, "optB88-vdW": -1.84, "RPBE": 0.37, "range": "2.40 eV, 161% of their mean size (0.30 eV without RPBE)", "signs": "differ, but only by RPBE's"}, "formation_energy_eV": {"reaction": "8 CH4(g) + 2 NH3(g) → HiPr-amd* + 10 H2(g)", "rev-vdW-DF2": 4.97, "r²SCAN+rVV10": 5.57, "optB88-vdW": 4.79, "RPBE": 8.62, "range": "3.83 eV, 64% of their mean size (0.78 eV without RPBE)", "signs": "agree"}, "desorption": {"about": "Whole, by detailed balance with an ideal gas, assuming that every collision sticks with no barrier, on 15 sites a nm². It may react sooner. The adsorbate's atoms vibrate harmonically on a rigid slab, with imaginary modes and those under 50 cm⁻¹ raised to that, which understates the entropy of what is loosely bound.", "°C": [200, 300, 400], "rev-vdW-DF2_zero_point_change_on_adsorbing_eV": 0.03, "free_energy_of_adsorption_at_10_Pa_eV": {"rev-vdW-DF2": [-0.12, 0.22, 0.55], "r²SCAN+rVV10": [-0.43, -0.09, 0.24], "optB88-vdW": [-0.23, 0.1, 0.43]}, "log10_rate_constant_per_s": {"rev-vdW-DF2": [2.6, 5.7, 7.8], "r²SCAN+rVV10": [-0.7, 3.0, 5.5], "optB88-vdW": [1.4, 4.7, 7.0], "range": [3.3, 2.7, 2.3]}, "unbound_at_this_structure_or_too_weakly_bound_for_a_rate_in": ["RPBE"]}, "in_rev-vdW-DF2": {"bonded": "C to 1 Si; N to 1 Si; N to 1 Co", "bonds_to_the_slab_Å": {"C5–Si(s)": [1.94], "N6–Si(s)": [1.79], "N17–Co(s)": [2.13]}, "own_bonds_Å": {"C1–C5": 1.53, "C5–N6": 1.45, "N6–C7": 1.49, "C7–C9": 1.53, "C7–C13": 1.53, "C5–N17": 1.56, "N17–C19": 1.51, "C19–C21": 1.53, "C19–C25": 1.52}, "bader_charge_e": -1.23, "bader_charges_e": {"C1": 0.01, "C5": 0.0, "N6": -1.37, "C7": 0.34, "C9": 0.01, "C13": 0.01, "N17": -0.92, "C19": 0.3, "C21": 0.01, "C25": 0.02}, "work_function_eV": {"clean": 5.1, "with_it": 4.14}, "d_band_centre_of_the_bonded_atoms_when_clean_eV": -1.16, "largest_move_of_a_slab_atom_Å": 0.21, "wavenumbers_cm-1": "47 62 84 91 106 121 151 169 202 212 223 228 246 266 280 285 289 338 377 387 418 458 481 544 551 683 710 816 841 880 889 897 913 920 932 949 999 1047 1063 1086 1099 1112 1119 1151 1161 1170 1286 1292 1303 1332 1335 1349 1356 1358 1368 1391 1403 1419 1423 1425 1432 1435 1437 1439 1447 1449 2799 2915 2920 2930 2935 2938 2941 2961 2986 2996 3000 3008 3008 3013 3016 3016 3029 3282", "poses_and_their_eV_above_it_on_the_structures_mesh": [["C to 1 Si; N to 1 Si; N to 1 Co", 0.0], ["C to 1 Si; N to 1 Si; N to 1 Co", 0.08], ["C to 1 Co; N to 1 Co and 1 Si; N to 1 Si", 0.22]], "structure_Å": "C1 0.00 0.00 2.65; H2 0.18 1.05 2.37; H3 0.96 -0.53 2.59; H4 -0.32 -0.01 3.71; C5 -1.03 -0.58 1.69; N6 -2.27 0.17 1.64; C7 -2.94 0.49 2.93; H8 -2.38 -0.06 3.71; C9 -4.38 -0.04 2.97; H10 -5.00 0.43 2.18; H11 -4.42 -1.13 2.84; H12 -4.86 0.22 3.93; C13 -2.86 1.98 3.28; H14 -3.28 2.16 4.28; H15 -1.82 2.34 3.26; H16 -3.44 2.58 2.56; N17 -1.30 -2.10 1.92; H18 -2.32 -2.16 1.80; C19 -1.00 -2.72 3.27; H20 -1.12 -1.92 4.02; C21 -2.04 -3.80 3.55; H22 -1.96 -4.63 2.83; H23 -1.88 -4.21 4.56; H24 -3.07 -3.41 3.51; C25 0.41 -3.28 3.37; H26 0.59 -3.63 4.39; H27 0.53 -4.13 2.68; H28 1.18 -2.54 3.12; Si(s) -0.37 -0.73 -0.12; Si(s) -2.78 0.80 0.05; Co(s) -0.66 -3.08 0.15"}, "run_times": ["a search for a fragment's poses with the learned potential PET-MAD (148 atoms): 1,631 s on 16 vCPUs (AMD EPYC).", "relaxations with a learned potential, and not DFT (148 atoms): 33 s on one shared H100.", "rev-vdW-DF2 relaxation of a slab, 5 runs (120 to 148 atoms): 55 to 790 s each on 16 vCPUs (AMD EPYC, Intel Xeon).", "rev-vdW-DF2 single point on a slab, with a search for lower electronic states, 3 runs (120 to 148 atoms): 35 to 497 s each on 16 vCPUs (AMD EPYC).", "r²SCAN+rVV10 single point on a slab, with a search for lower electronic states, 2 runs (120 to 148 atoms): 245 to 339 s each on 16 vCPUs (Intel Xeon).", "optB88-vdW single point on a slab, with a search for lower electronic states, 2 runs (120 to 148 atoms): 44 to 103 s each on 16 vCPUs (AMD EPYC, Intel Xeon).", "RPBE single point on a slab, with a search for lower electronic states, 2 runs (120 to 148 atoms): 26 to 92 s each on 16 vCPUs (AMD EPYC, Intel Xeon).", "rev-vdW-DF2 force constants of an adsorbate by finite differences in the DFT code, 5 runs (148 atoms): 935 to 2,479 s each on 16 vCPUs (AMD EPYC, Intel Xeon)."]}